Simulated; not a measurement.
{"formula": "Nb9O21(PO4)", "space_group": "I-4", "property": "point defect", "of": {"defect": "interstitial H"}, "method": {"name": "r²SCAN supercell at one k-point, searched from several starting structures in PBEsol, corrected for its size, and set against HSE06's band edges", "program": "VASP 6.6.1, with our DFT code for the band edges and the permittivity, and pydefect 0.10.1 for the correction"}, "notes": ["Charges from +1 to −1 were calculated, in a supercell of 105 atoms whose images lie 11.5 Å apart. There, at one mean-value k-point, away from Γ, VASP relaxed ten defect structures with PBEsol, and then, with r²SCAN, the best at each charge that the defect held. A relaxation stops, often at its first step in the second functional, once it is predicted to gain under 4 meV more in the first or 8 meV in the second, and that gain is counted. One that runs out of steps may have up to 50 meV left. The size correction (after Kumagai and Oba) uses a static permittivity taken as 49 to over 200 by axis. In our DFT code's perturbation theory with r²SCAN a polar vibration is imaginary, at 150i cm⁻¹, so the crystal has no static permittivity of its own, and that vibration is taken as real and very soft.", "Only its likeliest places were calculated, so a lower one may have been missed. Only the nearest neighbours are listed, so longer bonds may be left out. In such a compound of Nb, HSE06's gap may be too wide as well as too narrow, and the levels' depths err with it. The edges' error also passes into the formation energies of charged states, and of those with a shallow or localised carrier.", "The remaining notes are on the crystal's structure and ground state.", "The gap in r²SCAN is typically 20 to 30% too narrow, by our tests."], "caution": "Some of these results are doubtful; see the notes after them.", "structure": {"cell": {"a": 15.671, "c": 3.823}, "sites": [["Nb", "2a", 0, 0, 0], ["Nb", "8g", 0.1093, 0.2181, -0.0068], ["Nb", "8g", 0.1131, 0.6709, -0.0036], ["P", "2c", 0, 0.5, 0.25], ["O", "2b", 0, 0, 0.5], ["O", "8g", 0.0106, 0.7198, -0.0097], ["O", "8g", 0.0508, 0.4352, 0.469], ["O", "8g", 0.053, 0.116, -0.0023], ["O", "8g", 0.1128, 0.252, 0.4912], ["O", "8g", 0.1554, 0.3553, -0.0095], ["O", "8g", 0.1753, 0.7799, 0.0175]], "relaxed_in": "r²SCAN", "starting_structure": "a measured one from the Crystallography Open Database"}, "values": {"host_band_gap_eV": 3.69, "stable_charges": [1, 0], "further_charges_may_be_stable": true, "transition_levels": [{"charges": "+1/0", "above_valence_band_eV": null, "below_conduction_band_eV": null}], "formation_energy_with_fermi_level_at_valence_band_top_eV": {"+1": -2.58, "0": null, "-1": 5.25}, "formation_energy_with_fermi_level_in_mid_gap_eV": -0.74, "growth_for_these_energies": {"favours_the_defect": "most", "chemical_potentials_from_elements_at_0_K_eV": {"H": -0.71}, "in_equilibrium_with": ["H₂ gas at 1000 K and 1 bar"]}, "unpaired_electrons": {"+1": 0, "0": 1}}, "ground_state": {"method": "r²SCAN", "program": "our DFT code", "energy_above_hull_meV_per_atom": 0, "magnetic_order": "none"}, "notes_on_the_results": {"notes": ["By its imaginary polar vibration the perfect crystal would distort at 0 K, and these numbers are for the undistorted form.", "Aligned by the mean electrostatic potential, HSE06's valence-band top lies 0.72 eV below r²SCAN's, and its conduction-band bottom 0.31 eV above r²SCAN's, whose gap is 2.65 eV with the supercell's settings. Unless it is said below, a deep level stays put while those edges move, so its depth changes by that edge's shift.", "It isn't known whether the defect can turn negative.", "At a charge of +1, it has 1 O at 1.03 Å. At a charge of 0 the defect has the localised electron. 29% of its orbital is on one Nb, with 48% in all on five more Nb, up to 5.5 Å away. The first Nb's 6 bonds to O, of 1.91 to 2.08 Å, change by between −0.02 and +0.03 Å.", "At a charge of −1 it or the atoms near it can rearrange, but the best such structure that was found misses being stable by 0.71 eV where it comes nearest: it has 1 Nb at 1.76 Å.", "The following capture's numbers are only for information, and aren't settled, since the energy of one of its two charges isn't. At a charge of 0 the defect can capture a hole from the valence-band top, which frees 3.43 eV. The atoms then move, by 1.4 amu^½ Å in mass-weighted distance, and give 0.37 eV to phonons, so the emission peaks at 3.06 eV. Of that relaxation, 0.27 eV is the correction for the cell's size, mostly for the ions' polarisation beyond it. The motion and its forces are only those within the cell. By the forces that set off that motion, the phonons' mean energy is 102 meV, and so the Huang–Rhys factor is 3.6. That makes the band 0.46 eV wide at half its height in the cold, and 0.47 eV at 300 K. The two states' parabolas cross 6.4 eV up, which is the classical barrier to capture without light. Any error in HSE06's gap passes into these energies.", "At a charge of 0 the electron is loosely trapped. In our tests such ones came out up to 1.1 eV deeper than in HSE06, so that charge's energy and levels aren't settled.", "These numbers aren't settled, and are only for information. With the Fermi level at the valence-band top, the formation energy came out at 0.85 eV at a charge of 0. A localised carrier's energy is from an orbital of the distorted cell without it, and moves with its band edge from r²SCAN to HSE06. Counted from the valence-band top, the runs put the level (+1/0) at 3.43 eV.", "H₂ is taken as no richer than at 1000 K and 1 bar, and all else is at 0 K. Steam and hydrogen's other gaseous compounds are counted only as solids at 0 K, so in a crystal that hydrogen reduces easily the true formation energy is higher. With the Fermi level less than 2.58 eV above the valence-band top its energy is below zero, so it would form until it had pushed the Fermi level back.", "Another form of this crystal is 1 meV per atom lower, so this one may be unstable to a distortion that this supercell can't hold."], "on_the_method": {"known_error": "This sort of defect wasn't checked systematically, but donors' levels deeper than 0.1 eV were 0.4 eV from measured ones on average, and anion vacancies' 0.6 eV; formation energies were 0.5 eV off for Schottky and Frenkel pairs, nearly all in halides, and a like calculation of neutral oxygen vacancies was 0.8 eV off."}}, "run_times": {"this_property": ["Our DFT code, r²SCAN single point (35 atoms, 24 k-points): 21 s on 4 vCPUs (AMD EPYC).", "Our DFT code, HSE06 single point with band energies (35 atoms, 24 k-points, bands at 4 k-points): 5.2 min on 16 vCPUs (AMD EPYC).", "Our DFT code, r²SCAN single point with band energies (35 atoms, 40 k-points, bands at 4 k-points): 15 s on 16 vCPUs (AMD EPYC).", "Our DFT code, r²SCAN DFPT Γ-point phonons, permittivity and Born charges with their ground state (35 atoms, 40 k-points, further k-points of its own for the field's response): 3.6 min on 16 vCPUs (AMD EPYC).", "pydefect, finite-size charge corrections, 16 runs: 3 to 4 s each on 4 vCPUs (AMD EPYC), summing to 56 s.", "Its runs, timed or not, include those on the perfect crystal, and any on an element, but not those behind its hull of competing phases."]}}